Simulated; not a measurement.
{"formula": "FeRu2(CO)6Cl6·8H2O", "space_group": "P-1", "property": "magnetic ordering temperature, exchange couplings and magnons", "method": {"name": "r²SCAN+U+rVV10 (U = 2.5 eV on Fe) fit to collinear orders' energies, with a classical Monte Carlo", "program": "The DFT code and UppASD 6.0.2", "known_error": "On oxides and fluorides with a U it was mostly too low, and came within a quarter of the measured ordering temperature for 7 of 9 in our first test but only 1 of 11 in a second, where it gave 0.1 to 2 times the measured one, and it was far too high for a ferromagnetic iodide."}, "notes": ["These values belong to the calculated collinear order, which may well not be the real one, and another order would have others.", "The couplings are from the energies of collinear orders, with the relaxed crystal held. 14 runs were made, in cells of up to 90 atoms. The k-meshes have 12 to 16 points.", "The model leaves out anisotropy, which can hold a collinear order against a small gain.", "The Curie–Weiss temperature is much rougher than an ordering temperature, and can have the wrong sign where couplings compete.", "A coupling's neighbours are the number of such pairs that an atom of its first site has, on average.", "With the same couplings, quantum spins S would have mean-field and Curie–Weiss temperatures (S + 1)/S times as large as these classical ones.", "With a U the couplings and magnons may still be too strong. Classical spins order too low, which can hide that in the temperature.", "The remaining notes are on the crystal's structure and ground state.", "In our tests on oxides, the gap in r²SCAN with a U missed measured ones by 0.5 eV on average, and was about as often too wide as too narrow.", "r²SCAN+U+rVV10 can choose the wrong magnetic order, or give one to a crystal that really has none."], "caution": "Some of these results are doubtful; see the notes after them.", "values": {"curie_temperature_K": null, "mean_field_temperature_K": null, "curie_weiss_temperature_K": -0.67, "model_keeps_the_order": false, "magnon_bandwidth_meV": null, "mean_spins_with_what_they_induce_μB": {"Fe": 4.0}, "chief_couplings": [{"pair": "Fe–Fe", "distance_Å": 6.12, "neighbours": 2, "J_meV": 0.01}, {"pair": "Fe–Fe", "distance_Å": 7.08, "neighbours": 2, "J_meV": -0.1}, {"pair": "Fe–Fe", "distance_Å": 7.08, "neighbours": 2, "J_meV": 0.0}, {"pair": "Fe–Fe", "distance_Å": 14.73, "neighbours": 2, "J_meV": 0.0}]}, "structure": {"cell": {"a": 6.123, "b": 7.074, "c": 14.734, "alpha": 90.68, "beta": 99.04, "gamma": 115.61}, "sites": [["Fe", "1a", 0, 0, 0], ["Ru", "2i", 0.25, 0.3838, 0.6709], ["H", "2i", 0.046, 0.0345, 0.185], ["H", "2i", 0.0936, 0.5039, 0.1295], ["H", "2i", 0.236, 0.7475, 0.025], ["H", "2i", 0.283, 0.404, 0.0262], ["H", "2i", 0.3329, 0.8702, 0.939], ["H", "2i", 0.3127, 0.1696, 0.1682], ["H", "2i", 0.2726, 0.3528, 0.922], ["H", "2i", 0.3728, 0.6531, 0.1501], ["C", "2i", 0.0949, 0.7829, 0.3411], ["C", "2i", 0.2139, 0.5959, 0.6037], ["C", "2i", 0.2635, 0.2409, 0.5656], ["O", "2i", 0.1594, 0.0476, 0.1432], ["O", "2i", 0.1917, 0.7224, 0.5616], ["O", "2i", 0.2362, 0.5721, 0.0998], ["O", "2i", 0.2256, 0.8522, 0.9828], ["O", "2i", 0.2777, 0.2962, 0.9818], ["O", "2i", 0.2791, 0.1557, 0.5028], ["O", "2i", 0.2991, 0.8927, 0.351], ["Cl", "2i", 0.2728, 0.5747, 0.8145], ["Cl", "2i", 0.3015, 0.1138, 0.7621], ["Cl", "2i", 0.307, 0.4201, 0.3123]], "relaxed_in": "r²SCAN+U+rVV10 (U = 2.5 eV on Fe)", "starting_structure": "a measured one from the Crystallography Open Database"}, "ground_state": {"method": "r²SCAN+U+rVV10", "program": "dft", "energy_above_hull_meV_per_atom": 20, "magnetic_order": "ferromagnetic", "kind_of_order_is_decided_in_this_method": false}, "notes_on_the_results": {"notes": ["They are fitted to E = −Σ J e·e over pairs of unit vectors, so a positive J favours parallel spins. There are 4 couplings, out to 14.7 Å, which take in those of longer bonds. The fit misses the energies by 0.00 meV per spin, where those energies span 0.22 meV per spin. One of the orders lies 0.20 meV per spin below the calculated order.", "All of one atom's couplings add up to: Fe −0.17 meV.", "Cooled in UppASD, the model ends in a spiral or canted state, 0.20 meV per spin below this order. In that state the Fe–Fe pairs at 7.08 Å that are parallel in this order have a mean cosine of −1.00, and the Fe–Fe pairs at 14.73 Å that are parallel in this order have a mean cosine of +0.16.", "In a classical Monte Carlo (UppASD) the cooled state orders at 0.25 K, against 0.85 K in mean field. Since that state isn't the collinear order that was calculated, neither of its temperatures is given as a value. In one direction its order has next to no stiffness, since its layers or chains are hardly coupled or since couplings cancel, and a lone layer or chain of such spins never quite orders. So the Monte Carlo's figure is only an estimate: the temperature at which the order spreads across the finite sample that was simulated, or across one of its layers. Whether and where the real crystal orders would depend on its anisotropy and on quantum fluctuations, which are left out.", "The remaining notes are on the crystal's structure and ground state.", "The magnetic order is undecided, since the lowest states are too close to rank with confidence."]}, "run_times": {"this_property": ["r²SCAN+U+rVV10 single point, 14 runs (90 atoms, spin-polarised): from 21 s to 1.9 min (both of those: 12 k-points) on 16 vCPUs, summing to 14 min.", "UppASD, classical Heisenberg Monte Carlo temperature scan with the model's ground state (1 spin and 4 couplings per cell, supercells of some thousands of spins): 43 s on 16 vCPUs (AMD EPYC).", "Together these used 4.0 vCPU-hours."]}}